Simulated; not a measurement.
{"step": "Hf(NH)Br2* + H* → Hf(NH)Br* + HBr*", "face": "HfN(100)", "about": "Part of a network of reactions for the thermal atomic layer deposition of HfN on itself. The slab was cut from the crystal at rev-vdW-DF2's lattice (a = 4.529 Å), and is 6.9 Å thick, with its lowest 50% of atoms held and Hf and N outermost. In rev-vdW-DF2 it had the lowest surface energy of 6 endings with the film's own formula, of 6 low-index faces that aren't polar, each in its smallest cell. In rev-vdW-DF2's tests of this slab with Cl, CO and an adatom, a finer k-mesh than the energies' moved an energy of adsorption by up to 0.02 eV (1.1%), a wider cell (where the site was the same) by 0.01 eV (0.6%), and more held layers by 0.07 eV (3.0%), where the percentages are of those energies' mean size. Its low work function can bring the program's warning of density in the vacuum, but 7.5 Å more vacuum moved the energies of NH₃, NH₂ and Br by at most 0.001 eV (0.1% of their binding). Vibrations are taken on a rigid slab, so by the reduced mass the stretch of a bond to one of its N, other than H's, can be a quarter or more too low.", "method": "Plane-wave PAW DFT in our DFT code. rev-vdW-DF2 made the structures and vibrations, from starts that learned potentials proposed, and r²SCAN+rVV10, optB88-vdW and RPBE are single points on those structures. optB88-vdW is close kin to rev-vdW-DF2, so their agreement shows little, and RPBE has no dispersion, so it binds large fragments too weakly. A star marks what is adsorbed. Each fragment is alone in its cell on a clean face, where a film that grows is crowded and rough. Energies are electronic, with no zero-point energy unless they say so. The slab is Hf40N40, with its lowest 40 atoms held, in a cell of 1.03 nm² by 22.5 Å, with a dipole correction. Its k-mesh is 2×2 shifted for structures and 3×3 for energies, which are extrapolated from a Gaussian smearing of 0.2 eV. Each energy had a search for lower electronic states. rev-vdW-DF2's also tested for a magnet, and the other methods have spin only where it found one. Wavenumbers are with the slab held still, so by the reduced mass the stretch of a bond to one of its atoms is too low, by up to about half where that atom is much the lighter. Reactants and products are each at their lowest found, and apart, from runs that aren't among those timed here. Atoms count as bonded within 1.22 times the sum of their covalent radii plus 0.1 Å, and hollows of different stacking aren't told apart.", "search": "The learned potential PET-MAD began 36 scans and 80 guesses with the bonds half made, and refined the lowest. DFT tried 1 of the lowest paths, and a lower one may exist. Moves between sites and conformers are taken to be faster than the step. One calculator jumped between all these structures, which is the likely cause of any warning on its trajectory's energy.", "known_errors": ["Against 15 barriers of small molecules on Ru, Rh, Ir and NiAl, derived from measurements (three are those of functionals that match molecular beams, one of them RPBE), the mean absolute error was 0.41 eV (46% of the mean size) in rev-vdW-DF2, 0.50 (55%) in r²SCAN+rVV10, 0.35 (39%) in optB88-vdW and 0.16 (18%) in RPBE. On average rev-vdW-DF2 put the 7 from the gas 0.56 eV (77%) too low, the 5 splittings on the surface 0.29 eV (31%) too low and the 3 recombinations 0.28 eV (22%) too high. In rev-vdW-DF2, 29 differences between them of over 0.2 eV (0.87 on average) were 58% off, and 86% had the right sign. So rev-vdW-DF2 missed our pass mark (0.2 eV and 25%, with differences under 50% off and 85% right in sign). RPBE met it. Trends between faces are barely tested. No measured case had a halogen, a precursor or a large ligand, or was on Mo or a silicide.", "In all 26 whole reactions that were checked against tabulated enthalpies (of metal halides, carbonyls and RuO₄), all four methods put the way from the gaseous precursor to the film too far uphill, by a mean 1.6 to 1.9 eV a molecule (47% to 57% of the mean size). Their spread doesn't show this error, and how it's shared among the steps is unknown.", "A random 162 steps were searched again on PET-MAD alone, about three times as hard and from another seed. In rev-vdW-DF2 its top was over 0.1 eV lower (about 14% of a typical barrier) in 24, and that much higher in 11. Only 10 of the lower ones were converged saddles that lead to the products, and those were at most 0.5 eV lower.", "As a test of the program alone, VASP made r²SCAN+rVV10 single points on the same structures for 1099 steps of smaller fragments without spin. Its barriers differed from our DFT code's by a mean 0.004 eV (0.6% of their mean size), and by at most 0.03."], "outcome": "On the lowest proposed path DFT couldn't converge this step's saddle, so the barrier is only an estimate, which may be too high or too low. The top is no stationary point: DFT relaxed it with its reacting coordinates held where PET-MAD's path was highest, and with springs on any other bond within the adsorbate that was about to part. ", "in_rev-vdW-DF2": {"apart": {"Hf(NH)Br2*": "Hf to 4 Hf and 1 N; Br to 1 Hf (×2); N to 1 Hf", "H*": "H to 1 Hf", "Hf(NH)Br*": "Hf to 4 Hf and 1 N; Br to 1 Hf; N to 1 Hf"}, "at_the_top": {"bonds_to_the_slab_Å": {"Hf1–N(s)": [2.11], "Hf1–Hf(s)": [3.05, 3.07, 3.27, 3.31], "Br2–Hf(s)": [3.04], "Br3–Hf(s)": [2.87], "N4–Hf(s)": [2.12]}, "own_bonds_Å": {"Hf1–Br2": 2.62, "Hf1–N4": 1.96, "N4–H5": 1.02, "Br3–H6": 1.47}, "bader_charge_e": -0.64, "bader_charges_e": {"Hf1": 1.31, "Br2": -0.69, "Br3": -0.25, "N4": -1.45, "H5": 0.36, "H6": 0.08}, "work_function_eV": {"clean": 2.87, "with_it": 3.39}, "d_band_centre_of_the_bonded_atoms_when_clean_eV": 1.44, "largest_move_of_a_slab_atom_Å": 0.22, "wavenumbers_cm-1": "171i 30i 37 50 60 62 85 99 149 166 189 307 333 430 545 643 1847 3425", "structure_Å": "Hf1 0.00 0.00 2.13; Br2 1.82 -1.72 2.93; Br3 5.03 -0.05 2.76; N4 0.64 1.86 2.17; H5 0.95 2.45 2.94; H6 6.48 0.12 2.61; Hf(s) 1.88 -1.08 -0.05; Hf(s) -1.26 -2.06 -0.08; Hf(s) 0.84 2.09 0.07; Hf(s) -2.29 1.01 -0.03; N(s) -0.18 0.02 0.03; Hf(s) 4.86 -0.01 -0.11"}}, "notes": ["HBr* has no energy, as it relaxed to Br* + H*."], "doubts": ["Some of these results are doubtful; see the notes after them."], "notes_on_the_results": {"doubts": ["No minimum was found for HBr on this face, so the barrier leaves out the products. With HBr as a gas they lie 2.93 eV above the reactants in rev-vdW-DF2, and 0.26 eV above this top, so freeing it takes at least that much more."]}, "run_times": ["a search for a fragment's poses with the learned potential PET-MAD (85 atoms): 314 s on 16 vCPUs (Intel Xeon).", "a search for a step's saddles with the learned potential PET-MAD (86 atoms): 1,850 s on 16 vCPUs (AMD EPYC).", "rev-vdW-DF2 search for a saddle and its ends in our DFT code, with the learned potential PET-MAD choosing the steps (86 atoms): 2,665 s on 16 vCPUs (Intel Xeon).", "rev-vdW-DF2 relaxation of a slab in our DFT code (80 atoms): 41 s on 16 vCPUs (AMD EPYC).", "rev-vdW-DF2 single point on a slab in our DFT code, with a search for lower electronic states, 3 runs (80 to 86 atoms): 29 to 457 s each on 16 vCPUs (AMD EPYC).", "r²SCAN+rVV10 single point on a slab in our DFT code, with a search for lower electronic states, 2 runs (80 to 86 atoms): 271 to 399 s each on 16 vCPUs (Intel Xeon).", "optB88-vdW single point on a slab in our DFT code, with a search for lower electronic states, 2 runs (80 to 86 atoms): 124 to 164 s each on 16 vCPUs (AMD EPYC, Intel Xeon).", "RPBE single point on a slab in our DFT code, with a search for lower electronic states, 2 runs (80 to 86 atoms): 51 to 171 s each on 16 vCPUs (AMD EPYC, Intel Xeon).", "rev-vdW-DF2 force constants of an adsorbate by finite differences in our DFT code (86 atoms): 2,291 s on 16 vCPUs (Intel Xeon)."]}